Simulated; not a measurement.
{"material": "amorphous InGaZnO₄", "defect": "Pd in place of In", "method": "These results are calculated by density functional theory, in the hybrid HSE06 unless a key names another functional. The film is modelled by 6 periodic cells, with no surface, which were chosen from 8 for a low energy and a wide gap. First the learned potential PET-MAD-S 1.6 quenched them from the melt at about 60 K/ps, with springs to keep hot anions from pairing. r²SCAN then aged each by keeping whichever of over 100 local disturbances lowered it, and r²SCAN+rVV10 relaxed it to zero stress. Plain r²SCAN then relaxed its atoms once more. Each site is a random In atom of a cell. The film only relaxes about the defect, and isn't melted or annealed with it, so an impurity that was there during growth may be bonded otherwise. Our plane-wave PAW DFT code relaxed each charge at fixed volume and spin, first in r²SCAN (500 eV) from distorted starts and from the neighbouring charges' structures, and then in HSE06 (450 eV) from the best of those, at the k-point (¼, ¼, ¼), with Γ too for the band edges. Spin–orbit coupling and zero-point motion are left out. Charged cells have Kumagai and Oba's correction, and vertical levels that of Gake et al., both in our own code, with the film's dielectric constants from perturbation theory in r²SCAN, at Γ in one to three of its cells.", "known_error": "In our tests, mostly on vacancies, H and main-group guests in oxides and nitrides, a site's thermodynamic level in HSE06 moved by 0.05 eV in VASP at the same structures (root mean square), by 0.2 in a cell four times as large, and by 0.2 with 60% more starts, which moved a mean of six sites by 0.1. Most hardly moved, and a few by 1 eV or more. Those starts moved HSE06's vertical levels by 0.4 eV, and formation energies in both HSE06 and r²SCAN by 0.2, apart from two sites in Si₃N₄. Where we compared them, HSE06's gaps of such cells lay from about 1.5 eV under measured ones (SiO₂ and AlN) to about 1 over (Nb₂O₅), so whether a level near an edge is in a real film's gap isn't settled.", "check_against_measurements": "In HSE06, eleven vertical levels in amorphous oxides were 0.9 eV from measured absorption, photoemission and detrapping energies (root mean square), which misses our bar of 0.6, though an absorption also has the attraction that these leave out. The error in a change was 1.2 eV, against 2.1 for predicting none. HSE06's thermodynamic levels in two silicate glasses failed against redox potentials in melts: under 80% of pairs were in order, and changes were worse than predicting none. A melt compensates each charge and these cells don't, and the errors follow the defect's charge, by about 1 eV for each unit.", "warnings": [], "definitions": "A level is the Fermi level at which two relaxed charges are equal in energy, whatever barrier lies between them. A vertical level keeps the atoms of its first charge, and has no attraction between electron and hole. Each method's edges are its own highest filled and lowest empty levels of the same cell with nothing added. They can be tail states, and they and the film's own traps can lie on the miscoordinated atoms that a fast quench leaves. U is the level at which a charge gains an electron less that at which it loses one. It is given only at sites where every carrier is on or beside the defect, and the spin on the Pd changes in both steps with no bond between anions made or broken, so its mean needn't be the difference of the mean levels. A carrier counts as spread if under about half of it lies in a sphere of 15 atoms' volume. So small a cell can't hold a shallow, hydrogen-like state. A state with no unpaired electron is spin-restricted. Each method has its own state of each charge, which is the lowest that it found, except that one with a spread carrier has to be 0.7 eV lower to count, and one with a carrier trapped elsewhere 0.5 eV. Charges that weren't tried can be lower, as the film itself can trap further carriers. A bond is any contact within 0.45 Å of the covalent radii's sum that no third atom bridges at over 80°. Formation energies have the Fermi level at the method's own valence edge, and exchange atoms with fcc Pd and tetragonal In. They leave out what the glass itself gained, where undoing the defect shows a gain. If the Pd held all the change, its formal valence would be the charge plus 3.", "charges_tried": ["+1", "0", "−1", "−2", "−3"], "sites": 6, "levels": [{"charges": "+1/0", "above_valence_edge_in_hse06_ev": {"mean": 0.96, "standard_deviation": 0.26, "sites": 6}, "below_conduction_edge_in_hse06_ev": {"mean": 1.73, "standard_deviation": 0.24, "sites": 6}, "above_valence_edge_by_site_in_hse06_ev": [1.12, 0.65, 1.04, 1.33, 0.93, 0.7], "above_valence_edge_in_r2scan_ev": {"mean": 0.36, "standard_deviation": 0.25, "sites": 6}}, {"charges": "0/−1", "above_valence_edge_in_hse06_ev": {"mean": 1.75, "standard_deviation": 0.29, "sites": 6}, "below_conduction_edge_in_hse06_ev": {"mean": 0.94, "standard_deviation": 0.31, "sites": 6}, "above_valence_edge_by_site_in_hse06_ev": [1.71, 1.49, 2.25, 1.44, 1.72, 1.88], "above_valence_edge_in_r2scan_ev": {"mean": 1.11, "standard_deviation": 0.27, "sites": 6}}, {"charges": "−1/−2", "above_valence_edge_in_hse06_ev": {"mean": 3.59, "standard_deviation": 0.47, "sites": 6}, "below_conduction_edge_in_hse06_ev": {"mean": -0.9, "standard_deviation": 0.39, "sites": 6}, "above_valence_edge_by_site_in_hse06_ev": [4.19, 3.47, 3.77, 3.93, 2.9, 3.26], "above_valence_edge_in_r2scan_ev": {"mean": 2.61, "standard_deviation": 0.48, "sites": 6}, "notes_on_hse06": ["At all 6 sites it lies above the conduction edge, so charge −2 is at best metastable."]}, {"charges": "−2/−3", "above_valence_edge_in_hse06_ev": {"mean": 3.84, "standard_deviation": 0.55, "sites": 6}, "below_conduction_edge_in_hse06_ev": {"mean": -1.14, "standard_deviation": 0.56, "sites": 6}, "above_valence_edge_by_site_in_hse06_ev": [3.97, 4.61, 4.18, 3.17, 3.28, 3.79], "above_valence_edge_where_all_carriers_are_on_or_beside_the_defect_in_hse06_ev": {"mean": 4.01, "standard_deviation": 0.55, "sites": 4}, "above_valence_edge_in_r2scan_ev": {"mean": 2.87, "standard_deviation": 0.42, "sites": 5}, "notes_on_hse06": ["At all 6 sites it lies above the conduction edge, so charge −3 is at best metastable.", "At 2 of the 6 sites a carrier lies mainly on the film's atoms beyond the defect's first neighbours at charge −3, in a trap that the film has anyway or that the defect made."]}, {"charges": "−1/−3", "above_valence_edge_in_hse06_ev": {"mean": 3.71, "standard_deviation": 0.39, "sites": 6}, "below_conduction_edge_in_hse06_ev": {"mean": -1.02, "standard_deviation": 0.36, "sites": 6}, "above_valence_edge_by_site_in_hse06_ev": [4.08, 4.04, 3.98, 3.55, 3.09, 3.52], "above_valence_edge_where_all_carriers_are_on_or_beside_the_defect_in_hse06_ev": {"mean": 3.8, "standard_deviation": 0.47, "sites": 4}, "above_valence_edge_in_r2scan_ev": {"mean": 2.79, "standard_deviation": 0.39, "sites": 5}, "notes_on_hse06": ["At all 6 sites it lies above the conduction edge, so charge −3 is at best metastable.", "At 2 of the 6 sites a carrier lies mainly on the film's atoms beyond the defect's first neighbours at charge −3, in a trap that the film has anyway or that the defect made."]}], "vertical_levels": [{"from_charge": "+1", "to_charge": "0", "above_valence_edge_in_hse06_ev": {"mean": 2.23, "standard_deviation": 0.44, "sites": 6}, "below_conduction_edge_in_hse06_ev": {"mean": 0.46, "standard_deviation": 0.43, "sites": 6}, "above_valence_edge_by_site_in_hse06_ev": [2.18, 2.0, 2.26, 3.01, 2.24, 1.7], "notes_on_hse06": ["At 1 of the 6 sites it lies within the conduction band."]}, {"from_charge": "0", "to_charge": "+1", "above_valence_edge_in_hse06_ev": {"mean": -0.04, "standard_deviation": 0.12, "sites": 5}, "below_conduction_edge_in_hse06_ev": {"mean": 2.75, "standard_deviation": 0.09, "sites": 5}, "above_valence_edge_by_site_in_hse06_ev": [0.09, null, -0.03, 0.05, -0.18, -0.14], "notes_on_hse06": ["At 1 of the 6 sites there is no value, as a carrier lay away from the defect, the orbital nearest the gap wasn't the defect's, the changed state wasn't found on it, or a calculation failed. The mean leaves such sites out.", "At 3 of the 6 sites it lies within the valence band."]}, {"from_charge": "0", "to_charge": "−1", "above_valence_edge_in_hse06_ev": {"mean": 3.14, "standard_deviation": 0.29, "sites": 6}, "below_conduction_edge_in_hse06_ev": {"mean": -0.45, "standard_deviation": 0.26, "sites": 6}, "above_valence_edge_by_site_in_hse06_ev": [3.33, 2.58, 3.39, 3.18, 3.14, 3.2], "notes_on_hse06": ["At 5 of the 6 sites it lies within the conduction band."]}, {"from_charge": "−1", "to_charge": "0", "above_valence_edge_in_hse06_ev": {"mean": 0.68, "standard_deviation": 0.24, "sites": 6}, "below_conduction_edge_in_hse06_ev": {"mean": 2.01, "standard_deviation": 0.26, "sites": 6}, "above_valence_edge_by_site_in_hse06_ev": [0.64, 0.56, 1.15, 0.48, 0.57, 0.65]}, {"from_charge": "−2", "to_charge": "−1", "above_valence_edge_in_hse06_ev": {"mean": 1.84, "standard_deviation": 0.65, "sites": 6}, "below_conduction_edge_in_hse06_ev": {"mean": 0.86, "standard_deviation": 0.66, "sites": 6}, "above_valence_edge_by_site_in_hse06_ev": [2.09, 2.13, 2.1, 2.49, 1.56, 0.65]}, {"from_charge": "−3", "to_charge": "−2", "above_valence_edge_in_hse06_ev": {"mean": 2.55, "standard_deviation": 0.26, "sites": 4}, "below_conduction_edge_in_hse06_ev": {"mean": 0.09, "standard_deviation": 0.22, "sites": 4}, "above_valence_edge_by_site_in_hse06_ev": [2.61, 2.82, 2.58, null, 2.2, null], "notes_on_hse06": ["At 1 of the 6 sites it lies within the conduction band.", "At 2 of the 6 sites there is no value, as a carrier lay away from the defect, the orbital nearest the gap wasn't the defect's, the changed state wasn't found on it, or a calculation failed. The mean leaves such sites out."]}], "u_by_charge_in_hse06_ev": {"0": {"mean": 0.78, "standard_deviation": 0.41, "sites": 6}, "−1": {"mean": 1.84, "standard_deviation": 0.57, "sites": 6}, "−2": {"mean": 0.43, "standard_deviation": 0.56, "sites": 4}}, "states_in_hse06": [{"charge": "+1", "sites_by_where_its_carriers_lie": {"on or beside the defect": 6}, "sites_where_it_is_the_lowest_of_the_charges_tried_somewhere_in_the_gap": 6, "sites_by_unpaired_electrons": {"0": 5, "2": 1}, "sites_by_element_with_most_spin": {"O": 1}, "spin_on_the_added_Pd_where_the_state_has_unpaired_electrons": {"mean": 0.76, "sites": 1}, "bonds_of_the_added_Pd": {"O": {"mean_number": 5.0, "mean_length_angstrom": 1.98}}, "formation_energy_in_r2scan_ev": {"mean": 3.49, "standard_deviation": 0.38, "sites": 6}}, {"charge": "0", "sites_by_where_its_carriers_lie": {"on or beside the defect": 6}, "sites_where_it_is_the_lowest_of_the_charges_tried_somewhere_in_the_gap": 6, "sites_by_unpaired_electrons": {"1": 6}, "sites_by_element_with_most_spin": {"Pd": 5, "O": 1}, "spin_on_the_added_Pd_where_the_state_has_unpaired_electrons": {"mean": 0.56, "standard_deviation": 0.13, "sites": 6}, "bonds_of_the_added_Pd": {"O": {"mean_number": 4.8, "mean_length_angstrom": 2.05}}, "formation_energy_in_r2scan_ev": {"mean": 3.84, "standard_deviation": 0.37, "sites": 6}}, {"charge": "−1", "sites_by_where_its_carriers_lie": {"on or beside the defect": 6}, "sites_where_it_is_the_lowest_of_the_charges_tried_somewhere_in_the_gap": 6, "sites_by_unpaired_electrons": {"0": 6}, "bonds_of_the_added_Pd": {"O": {"mean_number": 4.0, "mean_length_angstrom": 2.03}}, "formation_energy_in_r2scan_ev": {"mean": 4.95, "standard_deviation": 0.33, "sites": 6}}, {"charge": "−2", "sites_by_where_its_carriers_lie": {"on or beside the defect": 6}, "sites_where_it_is_the_lowest_of_the_charges_tried_somewhere_in_the_gap": 0, "sites_by_unpaired_electrons": {"1": 6}, "sites_by_element_with_most_spin": {"Pd": 6}, "spin_on_the_added_Pd_where_the_state_has_unpaired_electrons": {"mean": 0.77, "standard_deviation": 0.02, "sites": 6}, "bonds_of_the_added_Pd": {"O": {"mean_number": 3.3, "mean_length_angstrom": 2.2}, "Zn": {"mean_number": 0.3, "mean_length_angstrom": 2.79}, "In": {"mean_number": 0.2, "mean_length_angstrom": 2.91}}, "formation_energy_in_r2scan_ev": {"mean": 7.56, "standard_deviation": 0.76, "sites": 6}}, {"charge": "−3", "sites_by_where_its_carriers_lie": {"on or beside the defect": 4, "some trapped elsewhere in the film": 2}, "sites_where_it_is_the_lowest_of_the_charges_tried_somewhere_in_the_gap": 0, "sites_by_unpaired_electrons": {"0": 5, "2": 1}, "sites_by_element_with_most_spin": {"Pd": 1}, "the_guests_spin_and_bonds_are_of": "the 4 of these sites with no carrier elsewhere", "bonds_of_the_added_Pd": {"O": {"mean_number": 2.2, "mean_length_angstrom": 2.15}, "Zn": {"mean_number": 0.8, "mean_length_angstrom": 2.5}, "Ga": {"mean_number": 0.2, "mean_length_angstrom": 2.44}, "In": {"mean_number": 0.2, "mean_length_angstrom": 2.6}}, "formation_energy_in_r2scan_ev": {"mean": 10.64, "standard_deviation": 0.9, "sites": 5}}], "film": {"cells": 6, "atoms_in_a_cell": {"Ga": 15, "In": 15, "O": 60, "Zn": 15}, "atoms_of_all_its_cells_by_number_of_bonds_in_r2scan": {"Ga": {"4": 48, "5": 37, "6": 5}, "In": {"5": 43, "6": 47}, "O": {"2": 1, "3": 147, "4": 210, "5": 2}, "Zn": {"3": 1, "4": 60, "5": 28, "6": 1}}, "density_in_r2scan_rvv10_g_per_cm3": 6.09, "static_dielectric_constant_in_r2scan": 12.78, "electronic_dielectric_constant_in_r2scan": 4.14, "gap_in_hse06_ev": 2.69, "gap_in_r2scan_ev": 1.5, "cells_found_to_trap_one_hole_stably_with_nothing_added_in_hse06": "6 of 6", "level_of_that_hole_above_valence_edge_in_hse06_ev": {"mean": 0.62, "standard_deviation": 0.11, "sites": 6}, "cells_found_to_trap_one_electron_stably_with_nothing_added_in_hse06": "0 of 6"}, "run_times": ["a batch of r²SCAN relaxations in our DFT code, 177 runs (105 atoms): 16 to 1,040 s each on 16 vCPUs (AMD EPYC, Intel Xeon).", "a batch of r²SCAN single points in our DFT code, 6 runs (105 atoms): 10 to 14 s each on 16 vCPUs (AMD EPYC).", "a batch of HSE06 relaxations in our DFT code, 49 runs (105 atoms): 75 to 1,984 s each on 16 vCPUs (AMD EPYC, Intel Xeon).", "a batch of HSE06 single points in our DFT code, 12 runs (105 atoms): 35 to 1,341 s each on 16 vCPUs (AMD EPYC)."]}